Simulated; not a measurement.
{"formula": "Sr2Ag3In2", "space_group": "Cmcm", "property": "optical response and colour of a metal", "method": {"name": "r²SCAN", "program": "dft", "known_error": "In our tests on 21 metals, its reflectance near 633 nm missed the measured one by 4 percentage points in the median, but by 19 to 28 in copper, TiN and AuAl₂, and in an earlier test by 38 in VN."}, "notes": ["The spectrum is that of independent particles, without local fields or spin–orbit coupling. The free electrons' damping isn't calculated, but taken as 0.1 eV. The transitions between bands are smeared by 0.1 eV, and their lifetimes, which would smooth peaks and dips, are left out.", "A reflectance is a flat surface's at normal incidence, and the colour is that of its mirror reflection in daylight. They and ε are means over polarisations. The film is free-standing and has that mean ε, and the sunlight is AM1.5G. The sphere is far smaller than the wavelength, and a value for a range is a mean over photon energy. The dip is the lowest clear local minimum from 390 to 750 nm, and its place is only rough.", "r²SCAN puts the filled d bands of Ag too high, so any transitions from them begin too low, in a true metal by some tenths of an eV.", "The lowest plasmon is taken as the first energy at which ε₁ rises through zero with an ε₂ under 2, or under 5 if that zero is sharp. The strongest peak of energy loss can lie far higher. Over 8 eV ε₁ often grazes zero, so the plasmon can be many eV wide, and another zero could have counted. Its energy hasn't been tested against measurement."], "values": {"unscreened_plasma_energy_of_free_electrons_eV": 3.61, "least_unscreened_plasma_energy_over_polarisations_eV": 2.86, "polarisation_of_plasmon_and_onset": "along c", "lowest_plasmon_eV": 9.02, "interband_onset_eV": null, "reflectance_percent": {"450 nm": 55, "550 nm": 59, "633 nm": 56, "650 nm": 55}, "permittivity_at_633_nm": {"ε1": -3.8, "ε2": 17}, "dip_in_reflectance": {"wavelength_nm": 670, "reflectance_percent": 54}, "interband_ε2": {"0.5 eV": 75, "0.75 eV": 47, "1 eV": 31, "1.25 eV": 23, "1.5 eV": 17, "2 eV": 17, "3 eV": 11, "5 eV": 3.1}, "plasmonic_quality_−ε1/ε2_at_633_nm": 0.23, "colour_CIELAB": {"L*": 81, "a*": -1, "b*": 2, "C*": 2}, "sunlight_absorbed_by_an_opaque_piece_percent": 37, "daylight_through_a_10_nm_film_percent": 29, "width_of_hyperbolic_range_eV": 0.0, "absorption_of_a_small_sphere_in_water_um2_per_um3": {"400 to 700 nm": 20, "700 to 1350 nm": 6.9}, "mean_interband_ε2_from_800_to_2500_nm": 36}, "structure": {"cell": {"a": 4.602, "b": 20.347, "c": 7.961}, "sites": [["Sr", "4c", 0, 0.0592, 0.25], ["Sr", "4c", 0, 0.8498, 0.25], ["Ag", "4c", 0, 0.2268, 0.25], ["Ag", "8f", 0, 0.4403, 0.0734], ["In", "8f", 0, 0.3078, 0.5558]], "relaxed_in": "r²SCAN", "starting_structure": "a calculated one from the Alexandria database"}, "ground_state": {"method": "r²SCAN", "program": "dft", "energy_above_hull_meV_per_atom": 39, "magnetic_order": "none"}, "notes_on_the_results": {"notes": ["The free electrons' plasma energy is 3.61 eV (3.8 along a, 2.9 along b and 4.1 along c). The plasmon is given for light polarised along c, where the crystal conducts best. With the transitions between bands, the lowest plasmon lies at 9.02 eV, where that polarisation's ε₁ rises through zero and ε₂, with the free electrons' part, is 1.1.", "For light polarised along c, the ε₂ of the transitions between bands is already over 1 at 0.3 eV, the lowest energy that is looked at, so no onset is given. A clear window, in which it stays under 1 just above the plasmon, is looked for only where the plasmon lies under 5 eV.", "At 633 nm, by axis, ε is 4.1 + 14i along a, −11 + 18i along b and −4.5 + 17i along c. Depending on the polarisation, it reflects 44% along a, 66% along b and 57% along c, a contrast of 22 points.", "Between 0.5 and 5 eV, a small sphere of it in water absorbs with its most prominent peak at 4.20 eV, where its cross-section for each volume is 133 μm² per μm³ and ε is −3.6 + 2.6i for the polarisation that absorbs most. The sphere's plasmon needs ε₁ near −3.5 and a small ε₂.", "From 1.72 eV to 2.36 eV, ε₁ is negative for one polarisation and positive for another, and that is the widest of several such stretches. But to count as hyperbolic it has to be larger in size than ε₂ in both, and no such range is 0.05 eV wide. Within that stretch it comes nearest at 1.92 eV, where ε is 3.9 + 13i along a, −10 + 18i along b and −4.2 + 17i along c."]}, "run_times": {"this_property": ["r²SCAN single point with independent-particle optics (14 atoms, 200 k-points, 100-point k-mesh for the optics, 227 bands, k·p interpolation between the k-points): 66 s on 16 vCPUs (AMD EPYC)."]}}